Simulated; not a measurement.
{"formula": "La2Si4CN6", "space_group": "Pnma", "property": "band gap", "method": {"name": "HSE06, without phonons or spin–orbit coupling, but for the values that name the coupling", "program": "dft", "known_error": "In our tests on 150 semiconductors to which it gave 1 to 4 eV, HSE06 missed the measured gap by 0.3 eV on average, and was up to about 1 eV too narrow in ionic ones."}, "values": {"band_gap_eV": 3.37, "gap_type": "direct", "valence_top_at": "Γ", "conduction_bottom_at": "Γ", "least_direct_gap_eV": 3.37, "band_gap_with_spin_orbit_eV": 3.37}, "structure": {"cell": {"a": 10.179, "b": 6.014, "c": 10.551}, "sites": [["La", "4c", 0.05, 0.25, 0.1047], ["La", "4c", 0.4089, 0.25, 0.0612], ["Si", "4c", 0.0172, 0.25, 0.7399], ["Si", "4c", 0.2972, 0.25, 0.5758], ["Si", "8d", 0.2275, 0.0037, 0.3305], ["C", "4c", 0.2047, 0.25, 0.7369], ["N", "4c", 0.2693, 0.25, 0.2545], ["N", "4c", 0.4648, 0.25, 0.6069], ["N", "8d", 0.0548, 0.5206, 0.3335], ["N", "8d", 0.2225, 0.51, 0.9871]], "relaxed_in": "r²SCAN", "starting_structure": "a calculated one from the Materials Project"}, "ground_state": {"method": "r²SCAN", "program": "dft", "energy_above_hull_meV_per_atom": 0, "band_gap_eV": 2.74, "magnetic_order": "none"}, "notes_on_the_results": {"notes": ["Spin–orbit coupling doesn't change the gap in r²SCAN on this structure, and so is taken not to change HSE06's."]}, "run_times": {"this_property": ["HSE06 single point (52 atoms, 16 k-points): 21 s on 32 vCPUs (AMD EPYC).", "r²SCAN+SOC single point with band energies (52 atoms, 16 k-points, with a search for the band edges over many further k-points): 64 s on 16 vCPUs (AMD EPYC).", "Together these used 28 vCPU-minutes.", "Of these, the runs added for a study of the band edges with spin–orbit coupling (methods run: r²SCAN+SOC) used 17 vCPU-minutes.", "A calculation may also rest on runs that weren't added for it."]}}